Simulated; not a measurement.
{"formula": "Cr2SiO4", "space_group": "Fddd", "property": "the elastic constants, and the bulk, shear and Young's moduli", "method": {"name": "small strains, starting from the crystal as relaxed in optB88-vdW", "program": "VASP 6.6.1", "run_in": "optB88-vdW", "as_run": ["VASP strained the relaxed crystal, in optB88-vdW."], "by_quantity": ["bulk modulus: optB88-vdW, Hill's mean"], "in_general": "The cell is strained slightly along each independent direction, its atoms are relaxed, and the elastic constants are read from the stresses, in the ground state's own method and magnetic order. The moduli are Hill's means for a dense polycrystal at 0 K. They say how a perfect crystal gives at first, and nothing of when it yields or breaks. Our DFT code, VASP or ABINIT gives the forces and stresses, and our own scripts fit the constants to them. Outside our DFT code they also relax the atoms, and they correct VASP's stress for its cutoff."}, "notes": ["VASP strained the relaxed crystal, in optB88-vdW."], "caution": "Some of these results are doubtful; see the notes after them.", "values": {"bulk_modulus_in_GPa": 114, "shear_modulus_in_GPa": 64, "Young's_modulus_in_GPa": 163}, "structure": {"origin_choice": 2, "cell": {"a": 5.746, "b": 9.652, "c": 11.062}, "sites": [["Cr", "16f", 0.125, 0.5001, 0.125], ["Si", "8a", 0.125, 0.125, 0.125], ["O", "32h", 0.0463, 0.2696, 0.4507]], "relaxed_in": "optB88-vdW", "starting_structure": "a measured one from the Crystallography Open Database"}, "notes_on_the_results": {"notes": ["Elastic constants in GPa (atoms relaxed under strains of about 1%, x along a and y in the plane of a and b): C₁₁ = 315, C₁₂ = 48.6, C₁₃ = 155, C₂₂ = 93.6, C₂₃ = 60.2, C₃₃ = 346, C₄₄ = 46.4, C₅₅ = 86.0, C₆₆ = 53.3.", "A polycrystal, by Hill's mean: bulk modulus 114 GPa, shear modulus 64.3 GPa, Young's modulus 163 GPa, Poisson's ratio 0.26. The crystal is so anisotropic that the mean is only a rough guide, since Reuss's and Voigt's bounds put the bulk modulus between 86.4 and 143 GPa."]}, "run_times": {"this_calculation": ["The learned potential PET-OMat, finite-difference Hessian to precondition DFT's relaxation, 7 runs (14 atoms): 13 to 15 s each on 4 vCPUs (AMD EPYC), summing to 1.7 min.", "VASP, optB88-vdW relaxation in a fixed cell for the elastic constants, 7 runs (14 atoms, 5×5×5 k-mesh, spin-polarised): from 3.7 min (2 steps) to 16 min (6 steps) on 16 vCPUs (AMD EPYC), summing to 92 min.", "Together these used 25 vCPU-hours."]}}